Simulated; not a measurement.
{"formula": "K3HgPb4", "space_group": "Pmmn", "property": "relaxed structure and formation energy", "method": {"name": "r²SCAN", "program": "our DFT code", "known_error": "On alloys and other crystals with few anions or none in our tests, it missed measured formation enthalpies by 0.05 eV per atom and volumes by 1.5% on average. Its competing phases and elements may have used any of our builds. Put on one zero, their energies agreed within 0.13 meV per atom in nine of ten, but about one magnetic run in fifty ended in another state."}, "notes": ["A learned potential took the relaxation's first steps, and DFT finished it. No distortion of lower symmetry was looked for, except any that an order of spins or orbitals brings, so the crystal may be unstable against one.", "The hull is built from a list of measured and predicted phases of these elements, in the same method. Most of those were relaxed by a learned potential and then loosely by DFT, which in a few left the potential's cell as it was.", "Without spin–orbit coupling, which lowers free atoms of Tl, Pb, Bi and Po, the cohesive energy is too high.", "The states at the Fermi level are averaged over about 0.1 eV.", "A label such as K1 counts that element's sites, in the structure's order.", "Our list of phases has no other structure of this formula, so none was compared."], "structure": {"origin_choice": 2, "cell": {"a": 7.031, "b": 13.014, "c": 6.837}, "sites": [["K", "2a", 0.25, 0.25, 0.0545], ["K", "4e", 0.25, 0.0009, 0.6764], ["Hg", "2b", 0.25, 0.75, 0.8099], ["Pb", "4e", 0.25, 0.6223, 0.1802], ["Pb", "4f", 0.4904, 0.25, 0.543]], "relaxed_in": "r²SCAN", "before_relaxation": {"source": "a guess, made by putting other elements into another crystal's structure, and relaxing or resizing it with learned potentials", "space_group": "Pmmn", "origin_choice": 2, "cell": {"a": 7.042, "b": 12.964, "c": 6.965}, "sites": [["K", "2a", 0.25, 0.25, 0.0561], ["K", "4e", 0.25, 0.0009, 0.6734], ["Hg", "2b", 0.25, 0.75, 0.8172], ["Pb", "4e", 0.25, 0.6201, 0.1803], ["Pb", "4f", 0.5035, 0.25, 0.5455]]}}, "values": {"formation_energy_eV_per_atom": -0.287, "energy_above_hull_meV_per_atom": 22, "cohesive_energy_eV_per_atom": 2.07, "band_gap_eV": 0.0, "states_at_fermi_level_per_eV_per_atom": 0.31, "unenhanced_sommerfeld_coefficient_mJ_per_K2_per_mol_of_atoms": 0.73, "density_g_per_cm3": 6.09, "volume_Å3_per_atom": 39.1, "magnetic_order": "none", "formation_energy_with_spin_orbit_eV_per_atom": -0.321, "band_gap_with_spin_orbit_eV": 0.0, "states_at_fermi_level_with_spin_orbit_per_eV_per_atom": 0.34, "dimensions_of_bonding": 3, "is_polar": false, "nearest_neighbours_Å": {"Hg–Pb": 3.03, "K–Hg": 3.39}, "neighbours": {"K1": "2 Hg at 3.64 Å, 8 Pb (2 at 3.74, 2 at 3.88 and 4 at 4.21 Å) and 2 K at 4.15 Å [2 more Pb at 4.92 Å]", "K2": "1 Hg at 3.39 Å, 8 Pb at 3.75 to 4.03 Å and 3 K (1 at 4.15 and 2 at 4.26 Å)", "Hg": "4 Pb at 3.03 Å and 4 K (2 at 3.39 and 2 at 3.64 Å)", "Pb1": "1 Hg at 3.03 Å, 3 Pb (2 at 3.11 and 1 at 3.33 Å) and 6 K at 3.75 to 4.21 Å [1 more K at 4.92 Å]", "Pb2": "1 Hg at 3.03 Å, 4 Pb (2 at 3.11, 1 at 3.38 and 1 at 3.65 Å) and 6 K at 3.74 to 4.03 Å"}, "lowest_mixture_of_other_formulas": [{"formula": "KPb", "space_group": "I4_1/acd", "share_of_atoms": 0.421, "formation_energy_eV_per_atom": -0.368, "structure_is_from": "the Materials Project"}, {"formula": "K4Pb9", "space_group": "P2_1/m", "share_of_atoms": 0.418, "formation_energy_eV_per_atom": -0.271, "structure_is_from": "the Materials Project"}, {"formula": "K2Hg7", "space_group": "P-3m1", "share_of_atoms": 0.161, "formation_energy_eV_per_atom": -0.248, "structure_is_from": "the Materials Project"}], "energy_above_that_mixture_meV_per_atom": 22}, "notes_on_the_results": {"notes": ["The values with spin–orbit coupling rest on a further run, with no atom moved. All the others leave it out. In our tests on six compounds, our DFT code and VASP differed by 0.01 eV per atom on average in the coupling's effect on the formation energy. The coupling's change in the states at the Fermi level is only rough, above all near a band's edge, since its tetrahedra aren't corrected for the bands' curvature.", "The formation energy is relative to bcc K, solid Hg and fcc Pb.", "The relaxed crystal is itself among the listed phases, one built by analogy with a form of Cs₃HgPb₄.", "No moments survive from a start with parallel spins."]}, "run_times": {"relaxation_and_ground_state": ["The learned potential PET-MAD, first guess at the structure, which DFT may not use (16 atoms): 8 s on 4 vCPUs (AMD EPYC).", "Our DFT code, r²SCAN single point, 2 runs (16 atoms): 27 s (75 k-points, light settings) and 46 s (18 k-points, spin-polarised) on 4 vCPUs (Intel Xeon).", "Our DFT code, r²SCAN single point (16 atoms, 75 k-points, spin-polarised, light settings): 17 s on 16 vCPUs (Intel Xeon).", "Our DFT code, r²SCAN relaxation, 2 runs (16 atoms): 34 s (64 k-points, 7 steps) and 40 s (144 k-points, 6 steps) on 16 vCPUs (Intel Xeon).", "Our DFT code, r²SCAN single point with band energies (16 atoms, 72 k-points, bands at 90 k-points): 36 s on 16 vCPUs (Intel Xeon).", "Our DFT code, r²SCAN single point with density of states (16 atoms, 32 k-points, 256-point k-mesh for the density of states): 23 s on 16 vCPUs (Intel Xeon).", "Our DFT code, r²SCAN+SOC single point with density of states (16 atoms, 32 k-points, 256-point k-mesh for the density of states): 52 s on 16 vCPUs (Intel Xeon).", "Together these used 59 vCPU-minutes."]}}